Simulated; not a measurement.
{"series": "ZnO with n Mg on cation sites, in a cell of 48 formula units, with the dopants in quasi-random arrangement 4, stress-free", "what_changes": "the number n", "about": "These values are gathered from the members' own records, and the series may have further members that aren't given here. A pair of members is compared in the methods that have both. The methods disagree on it if two put it in opposite orders, each by more than any stated margin, and it's otherwise too close to tell if one is within that margin. Signs are counted likewise. A percentage is null where the mean size is within the margin. Agreement between methods doesn't show that they're right.", "quantities": [{"quantity": "the rock salt phase's energy over the wurtzite phase's, in meV per formula unit", "methods_and_checks": ["DFT, from structures that the learned potential PET-MAD proposed. Each semilocal functional has its own relaxations, and any other method is a single point on those of r²SCAN+rVV10. Rock salt's cations are always quasi-random. The nearest checks against measurements follow, for r²SCAN+rVV10. The dopant's share past which rock salt is lower than wurtzite, against where it first appears in films: 33% off on 4 values (mark 25%). This missed our marks. It's 49% against 35 to 40% in AlScN, 37% against 58% in ZnMgO, and 19% against 30% in AlCrN."], "members": [{"member": "n = 0 (Zn48O48)", "r²SCAN+rVV10": 151.7, "r²SCAN": 205.9, "PBEsol": 224.2, "LDA": 216.7, "HSE06": 263.4, "RPA@r²SCAN": 161.8}, {"member": "n = 12 (Zn36Mg12O48)", "r²SCAN+rVV10": 50.1, "r²SCAN": 100.7, "PBEsol": 111.1, "LDA": 92.7, "HSE06": 153.8}, {"member": "n = 24 (Zn24Mg24O48)", "r²SCAN+rVV10": -54.2, "r²SCAN": -7.3, "PBEsol": -3.9, "LDA": -33.3, "HSE06": 40.5}], "agreement": {"margin": 2.0, "all methods": {"on_each_member's_sign": {"agree": 2, "disagree": 1}, "on_each_pair's_order": {"agree": 3, "disagree": 0}}, "r²SCAN against r²SCAN+rVV10": {"on_each_member's_sign": {"agree": 3, "disagree": 0}, "on_each_pair's_order": {"agree": 3, "disagree": 0}, "mean_difference": 50.6, "mean_absolute_difference_as_percent_of_the_mean_size": 59.3, "mean_absolute_difference_in_changes_between_members_as_percent_of_their_mean_size": 3.5}, "PBEsol against r²SCAN+rVV10": {"on_each_member's_sign": {"agree": 3, "disagree": 0}, "on_each_pair's_order": {"agree": 3, "disagree": 0}, "mean_difference": 61.3, "mean_absolute_difference_as_percent_of_the_mean_size": 71.8, "mean_absolute_difference_in_changes_between_members_as_percent_of_their_mean_size": 10.8}, "LDA against r²SCAN+rVV10": {"on_each_member's_sign": {"agree": 3, "disagree": 0}, "on_each_pair's_order": {"agree": 3, "disagree": 0}, "mean_difference": 42.8, "mean_absolute_difference_as_percent_of_the_mean_size": 50.2, "mean_absolute_difference_in_changes_between_members_as_percent_of_their_mean_size": 21.4}, "HSE06 against r²SCAN+rVV10": {"on_each_member's_sign": {"agree": 2, "disagree": 1}, "on_each_pair's_order": {"agree": 3, "disagree": 0}, "mean_difference": 103.0, "mean_absolute_difference_as_percent_of_the_mean_size": 121.1, "mean_absolute_difference_in_changes_between_members_as_percent_of_their_mean_size": 8.3}}}, {"quantity": "the wurtzite phase's gap, in eV", "methods_and_checks": ["DFT, from structures that the learned potential PET-MAD proposed. Each semilocal functional has its own relaxations, and any other method is a single point on those of r²SCAN+rVV10. The gap counts a defect's level. The nearest checks against measurements follow. The HSE06 gap, against AlScN, AlBN, AlYN and ZnMgO films: 12% off on 13 values (mark 10%); the changes are 39% off; 7 of 8 go the right way. This missed our marks."], "members": [{"member": "n = 0 (Zn48O48)", "r²SCAN+rVV10": 1.21, "r²SCAN": 1.26, "PBEsol": 0.72, "LDA": 0.81, "HSE06": 2.57, "G₀W₀@r²SCAN": 3.09}, {"member": "n = 12 (Zn36Mg12O48)", "r²SCAN+rVV10": 1.82, "r²SCAN": 1.86, "PBEsol": 1.28, "LDA": 1.39, "HSE06": 3.14}, {"member": "n = 24 (Zn24Mg24O48)", "r²SCAN+rVV10": 2.42, "r²SCAN": 2.46, "PBEsol": 1.84, "LDA": 1.96, "HSE06": 3.71}], "agreement": {"margin": 0.03, "all methods": {"on_each_member's_sign": {"agree": 3, "disagree": 0}, "on_each_pair's_order": {"agree": 3, "disagree": 0}}, "r²SCAN against r²SCAN+rVV10": {"on_each_member's_sign": {"agree": 3, "disagree": 0}, "on_each_pair's_order": {"agree": 3, "disagree": 0}, "mean_difference": 0.0433, "mean_absolute_difference_as_percent_of_the_mean_size": 2.4, "mean_absolute_difference_in_changes_between_members_as_percent_of_their_mean_size": 0.8}, "PBEsol against r²SCAN+rVV10": {"on_each_member's_sign": {"agree": 3, "disagree": 0}, "on_each_pair's_order": {"agree": 3, "disagree": 0}, "mean_difference": -0.537, "mean_absolute_difference_as_percent_of_the_mean_size": 29.5, "mean_absolute_difference_in_changes_between_members_as_percent_of_their_mean_size": 7.4}, "LDA against r²SCAN+rVV10": {"on_each_member's_sign": {"agree": 3, "disagree": 0}, "on_each_pair's_order": {"agree": 3, "disagree": 0}, "mean_difference": -0.43, "mean_absolute_difference_as_percent_of_the_mean_size": 23.7, "mean_absolute_difference_in_changes_between_members_as_percent_of_their_mean_size": 5.0}, "HSE06 against r²SCAN+rVV10": {"on_each_member's_sign": {"agree": 3, "disagree": 0}, "on_each_pair's_order": {"agree": 3, "disagree": 0}, "mean_difference": 1.32, "mean_absolute_difference_as_percent_of_the_mean_size": 72.8, "mean_absolute_difference_in_changes_between_members_as_percent_of_their_mean_size": 5.8}}}, {"quantity": "the barrier to uniform reversal by the layered hexagonal structure, in meV per formula unit", "methods_and_checks": ["DFT, from structures that the learned potential PET-MAD proposed. Each semilocal functional has its own relaxations, and any other method is a single point on those of r²SCAN+rVV10. A barrier is its top over the starting state, so it leaves out the larger climb from any lower structure on the way. Barriers have no measured values. The nearest checks against measurements follow, for r²SCAN+rVV10. The steepest slope of a uniform reversal's energy against its polarisation, in stress-free cells, against alloy films' coercive fields: 4.0 times as large on 9 values (mark 50%). This missed our marks. In clamped AlScN it's 6 times. Films switch by nuclei and moving walls. That slope's relative changes, against those of coercive fields: the changes are 39% off; 12 of 14 go the right way. This met our marks."], "members": [{"member": "n = 0 (Zn48O48)", "r²SCAN+rVV10": 107.6, "r²SCAN": 118.8, "PBEsol": 121.7, "LDA": 124.4, "HSE06": 131.2, "RPA@r²SCAN": 106.7}, {"member": "n = 12 (Zn36Mg12O48)", "r²SCAN+rVV10": 63.9, "r²SCAN": 73.6, "PBEsol": 74.3, "LDA": 72.2, "HSE06": 84.5}, {"member": "n = 24 (Zn24Mg24O48)", "r²SCAN+rVV10": 31.1, "r²SCAN": 37.7, "PBEsol": 35.4, "LDA": 31.6, "HSE06": 45.4}], "agreement": {"margin": 2.0, "all methods": {"on_each_member's_sign": {"agree": 3, "disagree": 0}, "on_each_pair's_order": {"agree": 3, "disagree": 0}}, "r²SCAN against r²SCAN+rVV10": {"on_each_member's_sign": {"agree": 3, "disagree": 0}, "on_each_pair's_order": {"agree": 3, "disagree": 0}, "mean_difference": 9.17, "mean_absolute_difference_as_percent_of_the_mean_size": 13.6, "mean_absolute_difference_in_changes_between_members_as_percent_of_their_mean_size": 6.0}, "PBEsol against r²SCAN+rVV10": {"on_each_member's_sign": {"agree": 3, "disagree": 0}, "on_each_pair's_order": {"agree": 3, "disagree": 0}, "mean_difference": 9.6, "mean_absolute_difference_as_percent_of_the_mean_size": 14.2, "mean_absolute_difference_in_changes_between_members_as_percent_of_their_mean_size": 12.8}, "LDA against r²SCAN+rVV10": {"on_each_member's_sign": {"agree": 3, "disagree": 0}, "on_each_pair's_order": {"agree": 3, "disagree": 0}, "mean_difference": 8.53, "mean_absolute_difference_as_percent_of_the_mean_size": 12.6, "mean_absolute_difference_in_changes_between_members_as_percent_of_their_mean_size": 21.3}, "HSE06 against r²SCAN+rVV10": {"on_each_member's_sign": {"agree": 3, "disagree": 0}, "on_each_pair's_order": {"agree": 3, "disagree": 0}, "mean_difference": 19.5, "mean_absolute_difference_as_percent_of_the_mean_size": 28.9, "mean_absolute_difference_in_changes_between_members_as_percent_of_their_mean_size": 12.2}}}, {"quantity": "the barrier on the lowest free path found, in meV per formula unit", "methods_and_checks": ["DFT, from structures that the learned potential PET-MAD proposed. Each semilocal functional has its own relaxations, and any other method is a single point on those of r²SCAN+rVV10. A barrier is its top over the starting state, so it leaves out the larger climb from any lower structure on the way. On a free path the rows of atoms needn't reverse in step, so its barrier depends on the cell's size. The main method is r²SCAN+rVV10. The other methods have only the saddle that is highest in the main one. Barriers have no measured values. The nearest checks against measurements follow, for r²SCAN+rVV10. The steepest slope of a uniform reversal's energy against its polarisation, in stress-free cells, against alloy films' coercive fields: 4.0 times as large on 9 values (mark 50%). This missed our marks. In clamped AlScN it's 6 times. Films switch by nuclei and moving walls. That slope's relative changes, against those of coercive fields: the changes are 39% off; 12 of 14 go the right way. This met our marks."], "members": [{"member": "n = 0 (Zn48O48)", "r²SCAN+rVV10": 66.9, "r²SCAN": 61.9, "PBEsol": 59.8, "LDA": 67.2, "HSE06": 55.7}, {"member": "n = 12 (Zn36Mg12O48)", "r²SCAN+rVV10": 60.5, "r²SCAN": 56.0, "PBEsol": 54.4, "LDA": 61.0, "HSE06": 50.4}, {"member": "n = 24 (Zn24Mg24O48)", "note": "Its rows are in step at its top.", "r²SCAN+rVV10": 31.0, "r²SCAN": 37.6, "PBEsol": 35.3, "LDA": 31.4, "HSE06": 45.4}], "agreement": {"margin": 2.0, "all methods": {"on_each_member's_sign": {"agree": 3, "disagree": 0}, "on_each_pair's_order": {"agree": 3, "disagree": 0}}, "r²SCAN against r²SCAN+rVV10": {"on_each_member's_sign": {"agree": 3, "disagree": 0}, "on_each_pair's_order": {"agree": 3, "disagree": 0}, "mean_difference": -0.967, "mean_absolute_difference_as_percent_of_the_mean_size": 10.2, "mean_absolute_difference_in_changes_between_members_as_percent_of_their_mean_size": 32.3}, "PBEsol against r²SCAN+rVV10": {"on_each_member's_sign": {"agree": 3, "disagree": 0}, "on_each_pair's_order": {"agree": 3, "disagree": 0}, "mean_difference": -2.97, "mean_absolute_difference_as_percent_of_the_mean_size": 11.0, "mean_absolute_difference_in_changes_between_members_as_percent_of_their_mean_size": 31.8}, "LDA against r²SCAN+rVV10": {"on_each_member's_sign": {"agree": 3, "disagree": 0}, "on_each_pair's_order": {"agree": 3, "disagree": 0}, "mean_difference": 0.4, "mean_absolute_difference_as_percent_of_the_mean_size": 0.8, "mean_absolute_difference_in_changes_between_members_as_percent_of_their_mean_size": 0.6}, "HSE06 against r²SCAN+rVV10": {"on_each_member's_sign": {"agree": 3, "disagree": 0}, "on_each_pair's_order": {"agree": 3, "disagree": 0}, "mean_difference": -2.3, "mean_absolute_difference_as_percent_of_the_mean_size": 22.5, "mean_absolute_difference_in_changes_between_members_as_percent_of_their_mean_size": 71.3}}}, {"quantity": "the polarisation that reverses by the layered hexagonal structure, in μC/cm²", "methods_and_checks": ["DFT, from structures that the learned potential PET-MAD proposed. Each semilocal functional has its own relaxations, and any other method is a single point on those of r²SCAN+rVV10. The nearest checks against measurements follow, for r²SCAN+rVV10. The polarisation, against the remanent one of AlScN, AlBN, AlYN, AlGdN, GaScN and ZnMgO films: 7% off on 15 values (mark 10%); the changes are 37% off; 6 of 6 go the right way. This met our marks."], "members": [{"member": "n = 0 (Zn48O48)", "r²SCAN+rVV10": 85.4, "r²SCAN": 84.9, "PBEsol": 85.6, "LDA": 88.3}, {"member": "n = 12 (Zn36Mg12O48)", "r²SCAN+rVV10": 83.3, "r²SCAN": 82.9, "PBEsol": 83.4, "LDA": 85.8}, {"member": "n = 24 (Zn24Mg24O48)", "r²SCAN+rVV10": 80.5, "r²SCAN": 80.3, "PBEsol": 80.5, "LDA": 82.5}], "agreement": {"margin": 0.3, "all methods": {"on_each_member's_sign": {"agree": 3, "disagree": 0}, "on_each_pair's_order": {"agree": 3, "disagree": 0}}, "r²SCAN against r²SCAN+rVV10": {"on_each_member's_sign": {"agree": 3, "disagree": 0}, "on_each_pair's_order": {"agree": 3, "disagree": 0}, "mean_difference": -0.367, "mean_absolute_difference_as_percent_of_the_mean_size": 0.4, "mean_absolute_difference_in_changes_between_members_as_percent_of_their_mean_size": 6.1}, "PBEsol against r²SCAN+rVV10": {"on_each_member's_sign": {"agree": 3, "disagree": 0}, "on_each_pair's_order": {"agree": 3, "disagree": 0}, "mean_difference": 0.1, "mean_absolute_difference_as_percent_of_the_mean_size": 0.1, "mean_absolute_difference_in_changes_between_members_as_percent_of_their_mean_size": 4.1}, "LDA against r²SCAN+rVV10": {"on_each_member's_sign": {"agree": 3, "disagree": 0}, "on_each_pair's_order": {"agree": 3, "disagree": 0}, "mean_difference": 2.47, "mean_absolute_difference_as_percent_of_the_mean_size": 3.0, "mean_absolute_difference_in_changes_between_members_as_percent_of_their_mean_size": 18.4}}}]}